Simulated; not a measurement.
{"step": "RhCl3* → RhCl2* + Cl*", "covered_by": "CH3*, 12 in the cell, or 7.6 a nm²", "face": "MnP-type RhSi(011)", "about": "Part of a network of reactions for the thermal atomic layer deposition of RhSi on itself. The slab was cut from the crystal at rev-vdW-DF2's lattice (a = 5.570, b = 3.107, c = 6.393 Å), and is 7.0 Å thick, with its lowest 50% of atoms held and Si outermost. In rev-vdW-DF2 it had the lowest surface energy of 38 endings of 9 low-index faces that aren't polar, each in its smallest cell, at chemical potentials midway between those of the film's equilibria with its two neighbouring solids. In rev-vdW-DF2's tests of this slab with Cl, CO and an adatom, a finer k-mesh than the energies' moved an energy of adsorption by up to 0.02 eV (1.2%), and more held layers by 0.05 eV (3.8%), where the percentages are of those energies' mean size. The film is taken to be this form of the crystal, though it may grow in another, or be amorphous.", "method": "Plane-wave PAW DFT in our DFT code. rev-vdW-DF2 made the structures and vibrations, from starts that learned potentials proposed, and r²SCAN+rVV10, optB88-vdW and RPBE are single points on those structures. optB88-vdW is close kin to rev-vdW-DF2, so their agreement shows little. RPBE has no dispersion, so it binds large fragments too weakly, to the slab and to each other. A star marks what is adsorbed. Energies are electronic, with no zero-point energy unless they say so. PET-MAD ran with D3 dispersion. The slab is Rh48Si48, with its lowest 48 atoms held, in a cell of 1.58 nm² by 25 Å, with a dipole correction. Its k-mesh is 2×2 shifted for structures and 2×2 shifted for energies, which are extrapolated from a Gaussian smearing of 0.2 eV. Each energy had a search for lower electronic states. rev-vdW-DF2's also tested for a magnet, and the other methods have spin only where it found one. In a bond or a structure the slab's atoms are marked (s) and the layer's (l), and z is from the slab's highest atom under the layer alone. Atoms count as bonded within 1.22 times the sum of their covalent radii plus 0.1 Å, and hollows of different stacking aren't told apart. Wavenumbers are with the slab held still, so by the reduced mass the stretch of a bond to one of its atoms is too low, by up to about half where that atom is much the lighter. The layer is held still too, so the stretch of a heavy atom's bond to one of its light atoms can be several times too low. The layer's copies are spectators, and whatever the equation names is added to them. Every structure has that same count, which stay whole on the slab but are arranged anew, and its energy is taken against the layer alone, as its own search arranged it, which needn't be the lowest way. What is added can squeeze the spectators into the rest of a small cell, which can cost more than on a wide face at this coverage. Only a metal atom that is added, bare or in a complex, may bond to spectators, and not if one of its ligands is their like. Any other bond to one counts as another species, and so as another step. Whether such a layer would form, or last at a process's temperature, isn't tested here. Each reactant and product is at its lowest found, in a cell of its own with the whole layer. But RhCl3* was sought by landing the free molecule, so a lower form may lie behind a barrier. A path may pass through such a form, and the values still count from the given one.", "the_layer_alone_in_rev-vdW-DF2": {"copies_by_their_bonds": {"C to 1 Si": 8, "C to 1 Rh": 4}}, "search": "The learned potential PET-MAD began 18 scans and 40 guesses with the bonds half made, tried tops in 64 further arrangements of the spectators, and refined the lowest. DFT tried 3 of its lowest paths, and a lower one may exist. Moves between sites, of the spectators too, are taken to be faster than the step.", "known_errors": ["Against 15 barriers of small molecules on Ru, Rh, Ir and NiAl, derived from measurements (three are those of functionals that match molecular beams, one of them RPBE), the mean absolute error was 0.41 eV (46% of the mean size) in rev-vdW-DF2, 0.50 (55%) in r²SCAN+rVV10, 0.35 (39%) in optB88-vdW and 0.16 (18%) in RPBE. On average rev-vdW-DF2 put the 7 from the gas 0.56 eV (77%) too low, the 5 splittings on the surface 0.29 eV (31%) too low and the 3 recombinations 0.28 eV (22%) too high. In rev-vdW-DF2, 29 differences between them of over 0.2 eV (0.87 on average) were 58% off, and 86% had the right sign. So rev-vdW-DF2 missed our pass mark (0.2 eV and 25%, with differences under 50% off and 85% right in sign). RPBE met it. Trends between faces are barely tested. No measured case had a halogen, a precursor or a large ligand, or was on Mo or a silicide.", "In all 26 whole reactions that were checked against tabulated enthalpies (of metal halides, carbonyls and RuO₄), all four methods put the way from the gaseous precursor to the film too far uphill, by a mean 1.6 to 1.9 eV a molecule (47% to 57% of the mean size). Their spread doesn't show this error, and how it's shared among the steps is unknown.", "That check is of clean faces. Among spectators only two values were checked, water's binding among O on Ru and CO's barrier to burning among O on Rh (with 0.44 of a layer, against the measured 0.5), and the mean absolute error was 0.18 eV (20% of the mean size) in rev-vdW-DF2, 0.33 (37%) in r²SCAN+rVV10, 0.18 (21%) in optB88-vdW and 0.27 (30%) in RPBE. These are too few for a pass.", "A lower arrangement may exist. A fragment that is no step's reactant has seldom had such a start.", "Of 161 random states and tops on covered faces, a search twice as long from another seed found one lower by over 0.1 eV for 29 (18%), by 1.12 eV at most, and only a higher one for 25. It found one for 1 of the 2 that had none.", "In 14 random cases with no spin in the narrower cells, VASP's r²SCAN+rVV10 gave the saddles' heights over their two ends within 0.008 eV of this program's on average (1.0% of their mean size), and 0.04 eV at worst."], "outcome": "The top is a saddle that was converged on DFT's forces, with a negative curvature along its mode. DFT relaxations from its two sides gave the structures before and after it. Those could stop at 0.05 eV/Å, so either may be a shelf and no true minimum.", "top_above_the_reactants_eV": {"covered": {"rev-vdW-DF2": 0.33, "r²SCAN+rVV10": 0.42, "optB88-vdW": 0.24, "RPBE": 0.12, "range": "0.30 eV, 108% of their mean size (0.18 eV without RPBE)"}, "clean": {"r²SCAN+rVV10": 0.46, "optB88-vdW": 0.39, "RPBE": 0.5}}, "top_above_the_free_molecule_eV": {"covered": {"rev-vdW-DF2": -2.22, "r²SCAN+rVV10": -2.26, "optB88-vdW": -2.13, "RPBE": 0.27, "range": "2.53 eV, 147% of their mean size (0.13 eV without RPBE)", "signs": "differ, but only by RPBE's"}, "clean": {"rev-vdW-DF2": -4.41, "r²SCAN+rVV10": -4.51, "optB88-vdW": -4.44, "RPBE": -2.88}}, "rise_of_the_top_from_the_clean_face_eV": {"r²SCAN+rVV10": 2.25, "optB88-vdW": 2.32, "RPBE": 3.15, "signs": "agree"}, "entrance": "PET-MAD pressed the molecule through the layer onto the slab and lifted it off in several ways, and DFT relaxed only the highest point of the lowest one or two, with the height of its centre held and springs that keep its bonds from stretching far, which can raise it. A point whose layer then moved by over 0.8 Å is passed over, so the easiest way in may be lower. It lay 4.7 Å from the slab, and at -0.78 eV against the free molecule in rev-vdW-DF2. So no clear barrier over the gas was seen, but the potential may hide one further in. The layer moved by up to 0.3 Å in that relaxation, so a point further in may lie higher.", "rates": {"about": "By transition-state theory, at kT/h over the highest in free energy of the top and the two sides, with no tunnelling, diffusion or count of equivalent paths. Where two fragments meet, a constant is per site, and is to be multiplied by both coverages. The adsorbate's atoms vibrate harmonically on a rigid slab, with imaginary modes and those under 50 cm⁻¹ raised to that, which understates the entropy of what is loosely bound. They leave out the layer's own vibrations and the entropy of its arrangements. The products apart have no energy here, so no rise to them is counted.", "°C": [200, 300, 400], "forward": {"rev-vdW-DF2_zero_point_change_to_the_top_eV": -0.01, "rev-vdW-DF2_prefactor_over_the_top_at_300_°C_per_s": "2.3e+12", "log10_rate_constant_per_s": {"rev-vdW-DF2": [8.9, 9.5, 9.9], "r²SCAN+rVV10": [8.0, 8.8, 9.3], "optB88-vdW": [9.9, 10.4, 10.7], "RPBE": [11.2, 11.4, 11.6], "range": [3.2, 2.6, 2.3], "range_without_RPBE": [1.9, 1.6, 1.4]}}, "from_the_gas": {"about": "Of an ideal gas that is trapped at every collision, and then either leaves or takes this step, on 15 sites a nm². It assumes a free way to where the path begins, which may be a ready hole in the layer, so the real chance may be orders of magnitude lower.", "collisions_per_site_and_s_at_10_Pa": [5600.0, 5100.0, 4700.0], "log10_chance_per_collision_if_the_way_in_is_free": {"rev-vdW-DF2": [0.0, 0.0, 0.0], "r²SCAN+rVV10": [0.0, 0.0, 0.0], "optB88-vdW": [0.0, 0.0, 0.0], "RPBE": [-9.7, -9.0, -8.5], "range": [9.7, 9.0, 8.5], "range_without_RPBE": [0.0, 0.0, 0.0]}}}, "in_rev-vdW-DF2": {"apart": {"RhCl3*": "Rh to 2 Rh and 2 Si; Cl to 1 Rh (×2)"}, "along_the_path": {"before": {"eV_against_the_top_on_the_structures_mesh": -0.23, "parting_Rh1–Cl4_Å": 2.37, "bonded": "Rh to 2 Rh and 2 Si; Cl to 1 Rh (×2)"}, "top": {"eV_against_the_top_on_the_structures_mesh": 0.0, "parting_Rh1–Cl4_Å": 2.93, "bonded": "Rh to 2 Rh and 2 Si; Cl to 1 Rh; Cl to 2 Rh"}, "after": {"eV_against_the_top_on_the_structures_mesh": -0.08, "parting_Rh1–Cl4_Å": 3.56, "bonded": "Rh to 2 Rh and 2 Si; Cl to 1 Rh; Cl to 2 Rh"}}, "at_the_top": {"bonds_to_the_slab_Å": {"Rh1–Si(s)": [2.2, 2.58], "Rh1–Rh(s)": [2.77, 2.79], "Cl2–Rh(s)": [2.79], "Cl4–Rh(s)": [2.41, 2.74]}, "own_bonds_Å": {"Rh1–Cl2": 2.34, "Rh1–Cl3": 2.32}, "bader_charge_e": -1.4, "bader_charges_e": {"Rh1": -0.04, "Cl2": -0.42, "Cl3": -0.51, "Cl4": -0.43}, "work_function_eV": {"the_layer_alone": 4.35, "with_it": 5.08}, "wavenumbers_cm-1": "51i 60 74 94 115 117 135 175 210 243 285 318", "to_the_nearest_spectators_Å": ["Cl4–H(l) 2.41", "Cl4–H(l) 2.48", "Cl4–H(l) 2.62"], "structure_Å": "Rh1 0.00 0.00 1.33; Cl2 -1.89 1.38 1.54; Cl3 -0.33 -0.98 3.41; Cl4 2.62 -1.30 1.23; Rh(s) -0.49 1.08 -1.17; Rh(s) 1.50 -0.86 -0.86; Si(s) 1.62 1.58 0.10; Si(s) -0.86 -1.24 -0.27; Rh(s) -3.19 2.12 -0.82; Rh(s) 4.14 -1.88 -0.98; H(l) 1.48 -3.42 1.16; H(l) 4.07 0.71 1.36; H(l) 4.18 -3.15 2.26"}}, "notes": ["In RPBE the reactant lies above the free molecule at this structure, so barriers and rates from that state mean little there."], "doubts": ["Some of these results are doubtful; see the notes after them."], "notes_on_the_results": {"doubts": ["In rev-vdW-DF2 1 of 5 starts of RhCl3* on the clean face didn't stay as they were. The lowest of those became RhCl2* + Cl*, 0.15 eV below the given state, which may be short-lived.", "On PET-MAD 79 of 112 starts of RhCl3* on the clean face broke up, so it may split as it lands. Its state is only the lowest that stayed whole."]}, "run_times": ["a search for a fragment's layers with the learned potential PET-MAD (176 atoms): 6,219 s on 16 vCPUs (AMD EPYC).", "anneals by molecular dynamics, and relaxations with a learned potential, and not DFT (144 atoms): 70 s on one shared H100.", "relaxations with a learned potential, and not DFT (144 atoms): 1 s on one shared H100.", "rev-vdW-DF2 relaxation of a slab in our DFT code, 5 runs (144 atoms): 134 to 343 s each on 16 vCPUs (AMD EPYC).", "rev-vdW-DF2 single point on a slab in our DFT code, with a search for lower electronic states, 4 runs (144 to 148 atoms): 41 to 649 s each on 16 vCPUs (AMD EPYC, Intel Xeon).", "a search for a fragment's poses with the learned potential PET-MAD (100 atoms): 780 s on 16 vCPUs (AMD EPYC).", "a search for a step's saddles with the learned potential PET-MAD, 2 runs (100 to 148 atoms): 671 to 1,211 s each on 16 vCPUs (AMD EPYC, Intel Xeon).", "a search for a fragment's poses among spectators with the learned potential PET-MAD (148 atoms): 1,122 s on 16 vCPUs (AMD EPYC).", "rev-vdW-DF2 search for a saddle and its ends in our DFT code, with the learned potential PET-MAD choosing the steps (148 atoms): 1,789 s on 16 vCPUs (Intel Xeon).", "r²SCAN+rVV10 single point on a slab in our DFT code, with a search for lower electronic states, 2 runs (144 to 148 atoms): 160 to 356 s each on 16 vCPUs (AMD EPYC, Intel Xeon).", "optB88-vdW single point on a slab in our DFT code, with a search for lower electronic states, 2 runs (144 to 148 atoms): 93 to 128 s each on 16 vCPUs (Intel Xeon).", "RPBE single point on a slab in our DFT code, with a search for lower electronic states, 2 runs (144 to 148 atoms): 32 to 104 s each on 16 vCPUs (AMD EPYC, Intel Xeon).", "rev-vdW-DF2 force constants of an adsorbate by finite differences in our DFT code (148 atoms): 558 s on 16 vCPUs (AMD EPYC)."]}